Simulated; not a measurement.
{"formula": "Sr2PtH6", "space_group": "Cmce", "property": "lattice thermal conductivity", "of": {"temperature_K": 600}, "method": {"name": "the phonons' Boltzmann equation with three-phonon, four-phonon and isotope scattering, and wave-like tunnelling between branches, on forces from r²SCAN", "program": "The DFT code, phono3py 4.13 and FourPhonon 1.3, with our own scripts for the force constants", "known_error": "In our tests near 300 K, some in PBEsol, crystals that were too anharmonic for this method or had imaginary modes came out at 0.3 to 4 times the measured value."}, "notes": ["The crystal is taken as perfectly ordered, and any mixing of its elements on one kind of site, as in a solid solution, would usually lower the conductivity, and greatly if their masses differ widely.", "Wavevectors q are in the reciprocal axes of the conventional cell.", "The values leave out spin–orbit coupling.", "The remaining notes are on the crystal's structure and ground state.", "The gap in r²SCAN is typically 20 to 30% too narrow, by our tests."], "caution": "Some of these results are doubtful; see the notes after them.", "values": {"conductivity_W_per_m_K": null}, "structure": {"cell": {"a": 13.767, "b": 5.621, "c": 5.621}, "sites": [["Sr", "8d", 0.3544, 0, 0], ["Pt", "4a", 0, 0, 0], ["H", "8d", 0.1199, 0, 0], ["H", "8e", 0.25, 0.2494, 0.25], ["H", "8f", 0, 0.2119, 0.7878]], "relaxed_in": "r²SCAN", "starting_structure": "a calculated one from the Materials Project"}, "ground_state": {"method": "r²SCAN", "program": "dft", "energy_above_hull_meV_per_atom": 0, "magnetic_order": "none"}, "notes_on_the_results": {"notes": ["The conductivity isn't settled, since in displacements as large as thermal motion's at 600 K the cubic forces are 30.7% of the harmonic ones, and we trust force constants of the lattice at rest only up to 30%. The fitted force constants give no imaginary phonon.", "The calculation gives its phonons a mean width of 14.6% of their frequencies, which is too wide for the method, whose limit is 8%. That width may be the method's error, since the crystal has stiff bonds, with phonons up to 2064 cm⁻¹, and where such bonds swing, as in a molecular ion, this method can overstate four-phonon scattering. Without four-phonon scattering, whose calculated rates are unsure once they are so high, the mean width would be 5.8%. The solution itself came to 1.50 W/(m K), as a mean over directions. That and the figures below may be far off, and count as no values. In our tests, crystals that were too anharmonic mostly came out at 0.4 to 0.9 times their measured conductivities, but CuI at 4 times. The force constants were fitted to the forces in 78 randomly displaced supercells, with Born charges found by perturbation theory with r²SCAN.", "By direction, the solution came to 1.71 W/(m K) along a, 1.34 along b and 1.43 along c.", "The heat capacity is 2.60 MJ/(m³ K). In displacements as large as classical thermal motion's, the cubic forces are 31% of the harmonic ones. The strongest bonds set that figure, which says little of a loosely held atom. Over all the modes, most of which carry little heat, the phonons' widths are on average 14.6% of their frequencies, and would be 5.8% without four-phonon scattering. Four-phonon collisions make 19% of the scattering of those that carry the heat.", "Half of the heat is carried by phonons below 51 cm⁻¹, and nine tenths below 153, in a spectrum that reaches 2064 and whose widest gap runs from 1109 to 1427. Half is carried by free paths of over 3.5 nm, in modes that hold 1.8% of the heat capacity. Half is carried by phonons that are faster than 1.9 km/s, and half by those that live longer than 2.4 ps. These medians follow whichever modes still carry the heat, so more scattering can raise them.", "By frequency, in steps of 100 cm⁻¹ from zero, the shares of the heat are 71, 21, 0, 0, 1, 2, 0, 0 and 2%, with 3% above 900. By branch, counted from the lowest at each wavevector, the first 6 carry 19, 17, 17, 1, 2 and 2%, and the other 48 together 42%.", "These are the 8 modes with the largest shares of the heat on this mesh of 486 wavevectors, each with its number of equivalent wavevectors, its frequency, speed and lifetime, and their joint share: branch 3 at q = (1/3, 0, 0), ×2, 30 cm⁻¹, 3.5 km/s, 40 ps, 9.4%; branch 2 at q = (0, 0, 1/9), ×2, 16 cm⁻¹, 2.3 km/s, 42 ps, 3.1%; branch 1 at q = (0, 1/9, 0), ×2, 15 cm⁻¹, 2.2 km/s, 48 ps, 3.1%; branch 1 at q = (1/3, 0, 1/9), ×4, 22 cm⁻¹, 2.0 km/s, 21 ps, 2.4%; branch 3 at q = (0, 0, 1/9), ×2, 24 cm⁻¹, 3.4 km/s, 12 ps, 2.0%; branch 1 at q = (1/3, 1/9, 1/9), ×8, 26 cm⁻¹, 2.0 km/s, 10 ps, 1.9%; branch 2 at q = (1/3, 1/9, 1/9), ×8, 27 cm⁻¹, 2.0 km/s, 9.2 ps, 1.8%; branch 3 at q = (1/3, 0, 1/9), ×4, 39 cm⁻¹, 3.4 km/s, 4.9 ps, 1.6%. The modes nearest Γ also stand for the longer waves that the mesh misses, so their shares, and those of the lowest frequencies, depend on the mesh. The four-phonon rates are sampled at random, so the lifetime and share of a mode that is scattered mostly that way can be far off.", "It would be 23% higher without four-phonon scattering, the same with one isotope of each element, and 1% lower by relaxation times, which treat every collision as resisting the flow. Tunnelling between modes gives 37% of it, or 0.56 W/(m K), which is left out of the shares of the heat above. Our own correction for the longest sound waves, which phono3py's mesh samples poorly, gives 9% of the conductivity. In grains of 100 nm, whose walls scatter every phonon, it is 1.34 W/(m K), or 89% as much. That includes 0.56 W/(m K) of tunnelling, which was calculated again with the walls' scattering added to the modes' widths. Of the heat in those grains, tunnelling aside, half is carried below 72 cm⁻¹ and nine tenths below 411, and the lowest three branches carry 44%. With tunnelling, the conductivity within such a grain is 1.45 W/(m K) along a, 1.25 along b and 1.32 along c. Tunnelling isn't calculated again for the mean values without four-phonon scattering and with one isotope of each element, but is held at 0.56 W/(m K).", "By the fitted force constants, the lowest optical mode at Γ is 54 cm⁻¹, moving the atoms mostly along b, with 97% of its kinetic energy on Pt; and the lowest mode of the waves that double the cell, at q = (0, 0, 1/2), is 48 cm⁻¹, moving the atoms mostly along b, with 88% of its kinetic energy on Pt and 11% on Sr. A mode can be low because its atoms are heavy, so these shares needn't show which atom is held most loosely.", "At 600 K its phonons are strongly damped. Heat then also shifts their frequencies, which is left out, and can change the value by a third or more. The widths and the four-phonon share may be too high, and the conductivity too low, since the crystal has stiff bonds, with phonons up to 2064 cm⁻¹, and where such bonds swing, as in a molecular ion, this method can overstate four-phonon scattering. Hydrogen's zero-point motion is large, and its effect on the force constants is left out. In our test, r²SCAN gave LiH 1.5 times its measured conductivity, and NaH 3 times a pressed pellet's.", "A separate calculation of its harmonic spectrum, by frozen waves, found no imaginary mode at its own wavevectors."]}, "run_times": {"this_property": ["Drawing of randomly displaced supercells: 2 s on 4 vCPUs (AMD EPYC).", "r²SCAN single point, 82 runs: from 11 s (72 atoms, 12 k-points) to 54 s (90 atoms, 24 k-points) on 16 vCPUs, summing to 36 min.", "r²SCAN DFPT permittivity and Born charges with their ground state (18 atoms, 72 k-points, 576-point k-mesh for the density and further k-points of its own for the field's response): 6.1 min on 16 vCPUs (Intel Xeon).", "phono3py and FourPhonon, phonon Boltzmann transport with three-phonon scattering and randomly sampled four-phonon processes, after a fit of force constants to given forces (18 atoms, 486 three-phonon q-points): 6.0 min on 16 vCPUs (AMD EPYC).", "Together these used 13 vCPU-hours."]}}